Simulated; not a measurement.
{"formula": "C16H12FNO5S", "space_group": "P-1", "property": "spin–orbit splittings at the band edges", "method": {"name": "r²SCAN with spin–orbit coupling", "program": "dft", "known_error": "In our tests on 11 semiconductors with no atom heavier than tellurium, r²SCAN's split-off energies were typically 5% under the measured ones (in Carrier and Wei, arXiv:cond-mat/0403409), while its gaps are usually too narrow, and its spin splittings have had only one test against measurement (Sakano et al., arXiv:1205.3005)."}, "notes": ["The bands, and so the gap, were made self-consistent with spin–orbit coupling, with no atom moved.", "The crystal has an inversion, which with time reversal keeps every level twofold, so no band's spins are split.", "Coordinates of k are in the reciprocal axes of the conventional cell.", "The remaining notes are on the crystal's structure and ground state.", "In a crystal of molecules, the gap in r²SCAN+rVV10 was typically 35 to 45% narrower than by G₀W₀ in our tests."], "caution": "The crystal's structure or ground state is in some doubt; see the notes after the results.", "values": {"r²SCAN_gap_without_the_coupling_eV": 3.63, "r²SCAN_gap_with_the_coupling_eV": 3.63, "valence_top_at": "zone-boundary point k = (0, 0.5, 0)", "conduction_bottom_at": "zone-boundary point k = (0.5, 0, 0.5)", "valence_spin_splitting_meV": 0, "valence_spin_splitting_coefficient_α_eV_Å": 0, "conduction_spin_splitting_meV": 0, "conduction_spin_splitting_coefficient_α_eV_Å": 0}, "structure": {"cell": {"a": 7.941, "b": 8.875, "c": 11.246, "alpha": 91.39, "beta": 71.61, "gamma": 80.84}, "sites": [["C", "2i", 0.0593, 0.2587, 0.3914], ["C", "2i", -0.0232, 0.3565, 0.862], ["C", "2i", 0.0452, 0.4383, 0.7577], ["C", "2i", 0.194, 0.6873, 0.1155], ["C", "2i", 0.1636, 0.1192, 0.4246], ["C", "2i", 0.0784, 0.3195, 0.9421], ["C", "2i", 0.2045, 0.9809, 0.3517], ["C", "2i", 0.2117, 0.1256, 0.5334], ["C", "2i", 0.2104, 0.4844, 0.7328], ["C", "2i", 0.2888, 0.8493, 0.3884], ["C", "2i", 0.244, 0.3657, 0.9175], ["C", "2i", 0.2572, 0.9507, 0.7839], ["C", "2i", 0.2931, 0.9948, 0.5712], ["C", "2i", 0.3303, 0.8574, 0.4984], ["C", "2i", 0.3088, 0.4486, 0.8143], ["C", "2i", 0.3473, 0.9627, 0.8807], ["H", "2i", 0.0047, 0.7704, 0.6769], ["H", "2i", 0.0416, 0.6777, 0.5256], ["H", "2i", 0.0251, 0.2564, 0.023], ["H", "2i", 0.168, 0.9751, 0.2668], ["H", "2i", 0.1871, 0.2324, 0.5893], ["H", "2i", 0.2634, 0.5429, 0.6493], ["H", "2i", 0.3223, 0.7408, 0.3329], ["H", "2i", 0.2466, -0.0182, 0.9737], ["H", "2i", 0.3236, 0.3377, 0.9788], ["H", "2i", 0.4354, 0.8532, 0.8767], ["H", "2i", 0.4381, 0.4847, 0.7964], ["H", "2i", 0.5707, -0.0521, 0.1368], ["O", "2i", -0.0473, 0.4561, 0.6711], ["O", "2i", 0.1211, 0.8995, 0.796], ["O", "2i", 0.2982, 0.3449, 0.1935], ["O", "2i", 0.2868, 0.4423, 0.4054], ["O", "2i", 0.3512, 1.0046, 0.6746], ["N", "2i", 0.3332, 0.7229, 0.0981], ["S", "2i", 0.1983, 0.3933, 0.3224], ["F", "2i", 0.4104, 0.7316, 0.5362]], "relaxed_in": "r²SCAN+rVV10", "starting_structure": "a measured one from the Crystallography Open Database"}, "ground_state": {"method": "r²SCAN+rVV10", "program": "dft", "energy_above_hull_meV_per_atom": 297, "magnetic_order": "none"}, "notes_on_the_results": {"notes": ["Without the coupling, neither edge is a threefold level that lies clear of the other bands, so no split-off energy is given.", "The remaining notes are on the crystal's structure and ground state.", "The crystal's relaxation moved far from the starting structure.", "Its volume ends 5% smaller than in the measured structure from which it began. The calculation leaves out thermal and zero-point expansion."]}, "run_times": {"this_property": ["r²SCAN single point, 2 runs (72 atoms): 15 s (60 k-points) and 17 s (18 k-points) on 16 vCPUs.", "r²SCAN single point with band energies, 2 runs (72 atoms, 18 k-points): 13 s (bands at 44 k-points) and 76 s (bands at 95 k-points) on 16 vCPUs.", "r²SCAN+SOC single point with band energies (72 atoms, 18 k-points, with a search for the band edges over many further k-points): 70 s on 16 vCPUs (Intel Xeon).", "Together these used 51 vCPU-minutes."]}}